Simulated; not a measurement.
{"formula": "C10H6B2N4F4", "space_group": "C2/m", "property": "spin–orbit splittings at the band edges", "method": {"name": "r²SCAN with spin–orbit coupling", "program": "dft", "known_error": "In our tests on 11 semiconductors with no atom heavier than tellurium, r²SCAN's split-off energies were typically 5% under the measured ones (in Carrier and Wei, arXiv:cond-mat/0403409), while its gaps are usually too narrow, and its spin splittings have had only one test against measurement (Sakano et al., arXiv:1205.3005)."}, "notes": ["The bands, and so the gap, were made self-consistent with spin–orbit coupling, with no atom moved.", "The crystal has an inversion, which with time reversal keeps every level twofold, so no band's spins are split.", "Coordinates of k are in the reciprocal axes of the conventional cell.", "The remaining notes are on the crystal's structure and ground state.", "In a crystal of molecules, the gap in r²SCAN+rVV10 was typically 35 to 45% narrower than by G₀W₀ in our tests."], "values": {"r²SCAN_gap_without_the_coupling_eV": 3.99, "r²SCAN_gap_with_the_coupling_eV": 3.99, "valence_top_at": "zone-boundary point k = (0.5, 0.5, 0)", "conduction_bottom_at": "zone-boundary point k = (1, 0, 0)", "valence_spin_splitting_meV": 0, "valence_spin_splitting_coefficient_α_eV_Å": 0, "conduction_spin_splitting_meV": 0, "conduction_spin_splitting_coefficient_α_eV_Å": 0}, "structure": {"cell": {"a": 10.778, "b": 9.413, "c": 5.331, "beta": 103.02}, "sites": [["C", "4i", 0.1397, 0, 0.7063], ["C", "4i", 0.2114, 0, 0.5624], ["C", "4i", 0.2952, 0, 0.3944], ["C", "8j", 0.1533, 0.3824, 0.7062], ["H", "4i", 0.0739, 0, 0.8284], ["H", "8j", 0.1666, 0.2704, 0.6791], ["B", "4g", 0, 0.3304, 0], ["N", "8j", 0.0768, 0.428, 0.8541], ["F", "8j", 0.0825, 0.246, 0.1736]], "relaxed_in": "r²SCAN+rVV10", "starting_structure": "a measured one from the Crystallography Open Database"}, "ground_state": {"method": "r²SCAN+rVV10", "program": "dft", "energy_above_hull_meV_per_atom": 389, "magnetic_order": "none"}, "notes_on_the_results": {"notes": ["Without the coupling, neither edge is a threefold level that lies clear of the other bands, so no split-off energy is given.", "The remaining notes are on the crystal's structure and ground state.", "Its volume ends 6% smaller than in the measured structure from which it began. The calculation leaves out thermal and zero-point expansion."]}, "run_times": {"this_property": ["r²SCAN single point (26 atoms, 40 k-points): 8 s on 4 vCPUs (AMD EPYC).", "r²SCAN single point (26 atoms, 144 k-points): 12 s on 16 vCPUs (AMD EPYC).", "r²SCAN single point with band energies, 2 runs (26 atoms, 40 k-points): 7 s (bands at 43 k-points) and 10 s (bands at 84 k-points) on 16 vCPUs (AMD EPYC).", "r²SCAN single point with band energies (26 atoms, 40 k-points, bands at 15 k-points): 11 s on 4 vCPUs (AMD EPYC).", "r²SCAN+SOC single point with band energies (26 atoms, 40 k-points, with a search for the band edges over many further k-points): 8 s on 16 vCPUs (AMD EPYC).", "Together these used 11 vCPU-minutes."]}}